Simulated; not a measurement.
{"formula": "Cs2LiMoBr6", "space_group": "Fm-3m", "property": "effective masses", "method": {"name": "r²SCAN+U+rVV10 without spin–orbit coupling or phonons, as the bare bands' conductivity masses, averaged over each edge's carriers at 300 K", "program": "The DFT code and BoltzTraP2 26.3.1", "known_error": "We have no test on magnets, whose masses depend strongly on the functional and the U."}, "notes": ["The distance to the next band is the least at one k-point, among the states within 0.1 eV of the edge.", "The masses are averaged over magnetic domains.", "The moments are held in their order, which a real crystal may have lost at 300 K. Another order, even of nearly the same energy, can halve or double a heavy mass.", "These masses can depend strongly on the U, and with the same U two codes differed by a quarter in one of our tests. Real carriers in such a crystal may hop as small polarons, which are left out.", "The remaining notes are on the crystal's structure and ground state.", "r²SCAN+U+rVV10 can choose the wrong magnetic order, or give one to a crystal that really has none."], "caution": "The crystal's structure or ground state is in some doubt; see the notes after the results.", "structure": {"cell": {"a": 10.716}, "sites": [["Cs", "8c", 0.25, 0.25, 0.25], ["Li", "4a", 0, 0, 0], ["Mo", "4b", 0.5, 0.5, 0.5], ["Br", "24e", 0.2551, 0, 0]], "relaxed_in": "r²SCAN+U+rVV10 (U = 2.7 eV on Mo)", "starting_structure": "a calculated one from the Alexandria database"}, "values": {"electron_mass_mₑ": 1.0, "electron_density_of_states_mass_mₑ": 0.99, "effective_density_of_conduction_states_at_300_K_per_cm3": 2.5e+19, "distance_to_the_next_conduction_band_of_its_spin_eV": 0.31, "hole_mass_mₑ": 2.3, "hole_density_of_states_mass_mₑ": 3.2, "effective_density_of_valence_states_at_300_K_per_cm3": 1.4e+20, "distance_to_the_next_valence_band_of_its_spin_eV": 0.13}, "ground_state": {"method": "r²SCAN+U+rVV10", "program": "dft", "energy_above_hull_meV_per_atom": 1, "magnetic_order": "antiferromagnetic"}, "notes_on_the_results": {"notes": ["The magnetic cell is twice as large as the crystal's primitive cell. That folds the bands, so the next band can be the same one, brought from another wavevector.", "The remaining notes are on the crystal's structure and ground state.", "The gap in r²SCAN+U+rVV10 may be too narrow, but a U on Mo or W can also open a gap in a crystal that is really a metal."]}, "run_times": {"this_property": ["r²SCAN+U+rVV10 single point with band energies, 5 runs (20 atoms, 64 k-points, spin-polarised): from 23 s (bands at 18 k-points) to 1.8 min (bands at 320 k-points) on 16 vCPUs (Intel Xeon), summing to 5.0 min.", "BoltzTraP2, band interpolation and Boltzmann transport (20 atoms, 18 bands, 254 irreducible k-points): 4 s on 4 vCPUs (Intel Xeon).", "Together these used 81 vCPU-minutes."]}}